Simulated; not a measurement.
{"material": "amorphous SiO₂/largely crystalline HfO₂ with an oxide layer of 50% Sc and 50% Te", "family": "dipole layers between amorphous silica and largely crystalline hafnia", "design": {"dopant": "Sc", "codopant": "Te", "share": 50}, "added_cations_1e14_per_cm2": {"Sc": 3.63, "Te": 3.63}, "method": "Learned potentials made this structure. NEP89 quenched the two films, and PET-MAD relaxed them, and then, with every mass set to 25 u, melted the middle of the stack at 5000 K, held it at 3200 K for 4.5 ps, cooled it to 1400 K in 9 ps and then to 100 K, and relaxed it. r²SCAN at 500 eV (PAW, Γ point, dipole correction) then relaxed it for up to 12 steps, towards 0.12 eV/Å. Atoms tagged 0 stayed where the potentials put them, and those tagged 2 moved as one body. The undoped stacks' and crystalline oxides' values were calculated beforehand in the DFT code, with the same PAW files. A threshold shift is the vacuum step of a blank, which is the same stack with a layer of HfO₂, less this stack's.", "check_against_measurements": "This method missed its check: for six elements, differences between mean shifts were 0.32 V off, where 0.25 was allowed and predicting no change gives 0.44. That supports a large change's direction, and not its size. The other quantities are unchecked. Measured with Sc alone, in other stacks: −0.05 V for a whole film of its oxide, with fixed charge taken out (Adachi et al., ECS Transactions 11(4), 157, 2007). No measured shift was compared for Te.", "limits": "There is no silicon channel, gate metal or fixed charge, and the layer was put at the interface by hand. The potentials have no explicit long-range electrostatics. PET-MAD's energies favour large dipoles more than r²SCAN's do, so it probably exaggerates differences between layers. The slab's free faces can set its gap. The melt's height is fixed by an assumed volume for each oxide, which the added thickness mostly repeats.", "note": "This is one small glass. Its step scatters from glass to glass by 0.6 to 1.2 V, depending on the layer, so only the mean of many is a prediction. A state's shares are as the DFT code divides it among the atoms, and another division would give other shares.", "zero_of_the_shifts": "The blank only adds HfO₂ to HfO₂, which should shift nothing, yet its vacuum step lies 0.26 ± 0.05 V from that of the stack with no layer, for an unknown cause. So the zero of these shifts is unsure by about that much, and those from the blank were mostly more negative than the measured ones.", "threshold_shift_of_all_cells_V": {"mean": -0.511, "standard_error": 0.065, "cells": 126, "mean_from_the_stack_with_no_layer": -0.248}, "r2SCAN": {"vacuum_step_hafnia_less_silica_eV": -1.039, "slab_gap_eV": 3.938, "highest_filled_state_shares": {"O": 0.95, "Si": 0.0, "Hf": 0.05, "Te": 0.0, "Sc": 0.0}, "lowest_empty_state_shares": {"O": 0.4, "Si": 0.02, "Hf": 0.08, "Te": 0.32, "Sc": 0.18}, "threshold_shift_V": 0.242, "largest_force_left_eV_per_angstrom": 0.08, "dopants": {"Sc": {"effective_coordination_number": 4.39, "oxygen_bond_angstrom": 2.03, "share_of_its_oxygens_on_Si": 0.31, "share_of_its_oxygens_on_Hf": 0.31}, "Te": {"effective_coordination_number": 3.18, "oxygen_bond_angstrom": 1.933, "share_of_its_oxygens_on_Si": 0.31, "share_of_its_oxygens_on_Hf": 0.23}}, "Si_O_Si_bridges": 44, "oxygens_on_one_Si": 8, "O_O_bonds": 0}, "structure_from_the_learned_potentials": {"cell_angstrom": [10.5, 10.5, 29.0], "elements": "O Si O O Si O O O Si O O O Si Si O O Si O O Si Si Si O O O O O O O Si Si O O Si O Si Si O Si O O O O O O O Si O O Si O Si O Si O Si O O O Si O O O Si O O Si Si O O O O O O Hf O O Hf O Hf O Hf O O Hf O O O O O O Hf O O Hf Hf O O Hf O Hf O O O O O O Hf Hf Hf O Hf O Hf Hf O Hf O O O O Hf O O O Hf Hf O O Hf O O O Hf O O Hf O O O Hf O O O Te Sc O O O O O O Sc Te O O Te O O O Sc Sc O O O Te", "tags": "1110100111100111100000000110110111001101000010001111101001101001000010112221222212112121221121211111221121111122211211221122122112221211122212211111111111111111111111", "positions_angstrom": [[0.085, 8.356, 12.334], [9.568, 9.524, 11.835], [5.951, 6.149, 9.033], [5.727, 4.44, 7.191], [4.19, 9.508, 10.632], [9.86, 3.636, 5.792], [4.069, 10.345, 7.53], [7.519, 7.886, 10.302], [0.619, 1.647, 11.668], [6.848, 3.802, 9.485], [6.316, 7.151, 12.552], [3.89, 1.062, 5.188], [5.192, 7.603, 5.976], [6.115, 2.509, 12.388], [0.67, 4.808, 9.822], [3.187, 5.782, 9.061], [1.572, 6.056, 9.193], [2.062, 2.992, 5.54], [9.553, 6.292, 5.95], [6.739, 4.906, 8.349], [4.602, 10.347, 5.985], [10.162, 10.208, 6.418], [0.714, 2.523, 7.728], [4.682, 3.587, 5.104], [3.867, 2.398, 7.446], [8.093, 9.212, 12.453], [2.026, 1.673, 12.434], [0.279, 1.008, 5.62], [8.73, 2.0, 9.105], [8.485, 8.646, 9.247], [3.622, 2.554, 5.827], [1.411, 7.206, 10.353], [6.76, 1.598, 13.568], [6.833, 8.428, 11.7], [6.201, 0.14, 6.153], [4.479, 6.776, 8.819], [1.176, 7.184, 11.988], [0.741, 1.434, 10.066], [4.22, 1.172, 8.472], [6.503, 4.129, 12.595], [7.399, 4.626, 5.216], [4.439, 8.884, 5.278], [8.222, 4.952, 7.663], [5.248, 6.187, 5.181], [5.883, 1.508, 8.7], [1.017, 6.368, 7.657], [5.783, 4.693, 5.599], [9.318, 7.638, 8.285], [2.378, 7.291, 13.035], [10.411, 4.625, 11.264], [3.824, 0.477, 9.883], [3.198, 2.19, 13.423], [10.158, 0.48, 12.288], [8.778, 4.847, 6.116], [5.683, 9.534, 11.345], [7.301, 9.563, 6.655], [8.658, 9.953, 5.877], [0.006, 3.13, 11.844], [3.071, 9.483, 11.758], [10.303, 7.266, 7.041], [6.816, 1.882, 11.081], [10.142, 0.188, 7.972], [4.367, 7.405, 7.346], [7.111, 2.209, 9.516], [7.586, 9.566, 8.258], [0.325, 8.695, 6.387], [10.347, 1.604, 8.739], [0.586, 2.57, 6.112], [8.796, 4.938, 11.319], [6.732, 8.081, 6.253], [9.465, 9.514, 10.214], [4.259, 8.113, 9.759], [8.81, 9.441, 21.882], [5.31, 6.718, 22.081], [1.811, 8.192, 23.467], [1.619, 9.489, 15.084], [3.552, 1.797, 23.891], [0.057, 0.356, 22.361], [5.304, 4.189, 21.884], [0.057, 5.605, 22.368], [0.246, 7.374, 16.432], [5.313, 8.192, 23.471], [3.59, 5.392, 20.159], [5.378, 2.684, 18.134], [7.058, 0.354, 22.368], [3.628, 8.065, 20.017], [7.056, 1.794, 23.896], [5.4, 2.746, 15.376], [0.06, 9.488, 23.834], [1.808, 6.718, 22.079], [4.485, 2.642, 12.488], [8.865, 3.958, 19.755], [1.807, 1.468, 22.075], [1.101, 9.914, 17.906], [8.804, 2.941, 23.472], [1.772, 8.966, 19.772], [3.401, 0.05, 20.056], [5.406, 0.134, 18.335], [7.163, 1.352, 18.503], [3.53, 5.742, 15.624], [1.805, 2.94, 23.468], [7.064, 9.488, 23.844], [8.723, 3.961, 14.224], [7.098, 2.846, 19.972], [3.56, 7.048, 23.891], [8.697, 7.838, 18.182], [3.588, 2.887, 20.024], [5.366, 3.955, 19.788], [10.492, 1.321, 18.712], [3.752, 6.585, 18.563], [0.057, 1.793, 23.892], [3.558, 5.605, 22.366], [8.809, 6.719, 22.08], [3.732, 1.445, 18.595], [1.789, 3.943, 19.534], [8.807, 1.471, 22.079], [10.392, 6.528, 18.375], [0.134, 0.04, 20.255], [3.562, 9.49, 23.842], [0.062, 7.046, 23.895], [1.788, 2.168, 18.285], [8.799, 9.179, 19.793], [5.316, 9.439, 21.886], [5.308, 1.467, 22.082], [7.054, 8.077, 20.133], [8.811, 8.192, 23.469], [7.058, 5.604, 22.369], [0.113, 5.331, 20.155], [3.223, 4.477, 17.71], [3.558, 0.354, 22.365], [7.048, 4.236, 23.845], [1.814, 9.439, 21.881], [0.778, 4.758, 17.714], [5.304, 2.942, 23.47], [7.087, 0.096, 20.232], [0.002, 7.996, 19.944], [5.339, 9.227, 19.77], [8.799, 4.191, 21.887], [7.062, 7.044, 23.896], [1.805, 4.189, 21.885], [7.105, 6.675, 18.693], [0.05, 4.236, 23.842], [3.553, 4.239, 23.842], [4.524, 8.145, 14.552], [5.1, 0.809, 15.556], [2.002, 4.482, 16.092], [7.222, 1.276, 16.453], [8.644, 5.33, 18.279], [7.027, 5.371, 20.275], [0.536, 5.7, 12.307], [8.928, 2.551, 18.224], [8.846, 0.059, 18.341], [2.986, 9.12, 13.651], [0.227, 9.232, 16.252], [0.115, 2.815, 20.078], [2.65, 3.222, 14.555], [7.963, 5.266, 13.063], [1.901, 7.276, 18.431], [5.379, 7.802, 18.212], [6.054, 5.579, 15.118], [4.949, 4.377, 16.499], [7.499, 2.588, 15.043], [3.582, 1.115, 16.609], [5.585, 5.312, 18.177], [3.781, 0.749, 14.054], [4.652, 6.355, 13.999]]}, "structure_after_r2SCAN": {"cell_angstrom": [10.5, 10.5, 29.0], "elements": "O Si O O Si O O O Si O O O Si Si O O Si O O Si Si Si O O O O O O O Si Si O O Si O Si Si O Si O O O O O O O Si O O Si O Si O Si O Si O O O Si O O O Si O O Si Si O O O O O O Hf O O Hf O Hf O Hf O O Hf O O O O O O Hf O O Hf Hf O O Hf O Hf O O O O O O Hf Hf Hf O Hf O Hf Hf O Hf O O O O Hf O O O Hf Hf O O Hf O O O Hf O O Hf O O O Hf O O O Te Sc O O O O O O Sc Te O O Te O O O Sc Sc O O O Te", "tags": "1110100111100111100000000110110111001101000010001111101001101001000010112221222212112121221121211111221121111122211211221122122112221211122212211111111111111111111111", "positions_angstrom": [[0.075, 8.311, 12.318], [9.608, 9.515, 11.826], [5.953, 6.146, 9.036], [5.727, 4.44, 7.191], [4.179, 9.513, 10.608], [9.86, 3.636, 5.792], [4.069, 10.345, 7.53], [7.51, 7.919, 10.297], [0.709, 1.624, 11.664], [6.837, 3.785, 9.475], [6.354, 7.193, 12.551], [3.89, 1.062, 5.188], [5.192, 7.603, 5.976], [6.259, 2.332, 12.27], [0.728, 4.776, 9.816], [3.199, 5.778, 9.059], [1.583, 6.048, 9.186], [2.062, 2.992, 5.54], [9.553, 6.292, 5.95], [6.739, 4.906, 8.349], [4.602, 10.347, 5.985], [10.162, 10.208, 6.418], [0.714, 2.523, 7.728], [4.682, 3.587, 5.104], [3.867, 2.398, 7.446], [8.116, 9.248, 12.436], [2.14, 1.662, 12.396], [0.279, 1.008, 5.62], [8.748, 2.033, 9.005], [8.497, 8.656, 9.244], [3.622, 2.554, 5.827], [1.41, 7.202, 10.335], [6.843, 1.272, 13.367], [6.851, 8.478, 11.692], [6.201, 0.14, 6.153], [4.479, 6.776, 8.819], [1.208, 7.176, 11.976], [0.749, 1.422, 10.058], [4.22, 1.172, 8.472], [6.823, 3.834, 12.696], [7.399, 4.626, 5.216], [4.439, 8.884, 5.278], [8.222, 4.952, 7.663], [5.248, 6.187, 5.181], [5.888, 1.509, 8.641], [1.017, 6.368, 7.657], [5.783, 4.693, 5.599], [9.318, 7.638, 8.285], [2.424, 7.308, 13.003], [10.479, 4.596, 11.265], [3.848, 0.499, 9.887], [3.409, 2.145, 13.284], [10.236, 0.462, 12.292], [8.778, 4.847, 6.116], [5.649, 9.541, 11.377], [7.301, 9.563, 6.655], [8.658, 9.953, 5.877], [0.104, 3.106, 11.871], [2.996, 9.482, 11.661], [10.303, 7.266, 7.041], [6.975, 1.761, 10.96], [10.142, 0.188, 7.972], [4.367, 7.405, 7.346], [7.142, 2.198, 9.419], [7.586, 9.566, 8.258], [0.325, 8.695, 6.387], [10.347, 1.604, 8.739], [0.586, 2.57, 6.112], [8.876, 4.882, 11.322], [6.732, 8.081, 6.253], [9.486, 9.519, 10.206], [4.283, 8.117, 9.751], [9.334, 9.329, 21.595], [5.834, 6.606, 21.794], [2.335, 8.08, 23.18], [1.642, 9.616, 14.837], [4.076, 1.684, 23.604], [0.581, 0.244, 22.074], [5.827, 4.076, 21.597], [0.581, 5.492, 22.081], [0.771, 7.203, 16.17], [5.836, 8.079, 23.184], [4.116, 5.292, 19.836], [5.89, 2.588, 17.847], [7.582, 0.242, 22.081], [4.15, 7.957, 19.674], [7.58, 1.682, 23.609], [5.796, 2.584, 15.146], [0.584, 9.375, 23.547], [2.332, 6.605, 21.792], [4.648, 2.565, 12.282], [9.378, 3.837, 19.477], [2.331, 1.356, 21.788], [1.488, 9.75, 17.624], [9.328, 2.828, 23.185], [2.277, 8.841, 19.49], [3.915, -0.071, 19.78], [5.92, 0.035, 18.061], [7.674, 1.253, 18.207], [4.018, 5.85, 15.725], [2.328, 2.828, 23.181], [7.587, 9.375, 23.557], [8.964, 3.99, 14.269], [7.608, 2.738, 19.685], [4.084, 6.936, 23.604], [9.232, 7.742, 17.9], [4.131, 2.766, 19.79], [5.877, 3.859, 19.512], [11.001, 1.211, 18.453], [4.264, 6.484, 18.201], [0.581, 1.681, 23.605], [4.082, 5.492, 22.079], [9.333, 6.606, 21.793], [4.25, 1.342, 18.342], [2.314, 3.799, 19.309], [9.331, 1.359, 21.792], [10.905, 6.417, 18.155], [0.636, -0.078, 19.982], [4.086, 9.378, 23.555], [0.585, 6.933, 23.608], [2.302, 2.014, 18.09], [9.308, 9.079, 19.522], [5.839, 9.326, 21.599], [5.832, 1.355, 21.795], [7.572, 7.965, 19.842], [9.335, 8.079, 23.182], [7.581, 5.491, 22.082], [0.628, 5.216, 19.904], [3.718, 4.222, 17.472], [4.081, 0.242, 22.078], [7.572, 4.124, 23.558], [2.338, 9.327, 21.594], [1.282, 4.62, 17.53], [5.828, 2.83, 23.183], [7.613, -0.012, 19.943], [0.508, 7.878, 19.701], [5.852, 9.11, 19.473], [9.323, 4.078, 21.6], [7.586, 6.932, 23.609], [2.329, 4.077, 21.598], [7.619, 6.566, 18.406], [0.574, 4.124, 23.554], [4.077, 4.127, 23.555], [4.694, 8.223, 14.45], [5.448, 0.66, 15.246], [2.45, 4.527, 15.935], [7.738, 1.16, 16.152], [9.167, 5.228, 18.019], [7.535, 5.269, 19.986], [0.61, 5.676, 12.298], [9.448, 2.443, 17.951], [9.342, -0.05, 18.056], [3.084, 9.128, 13.56], [0.438, 9.042, 16.096], [0.61, 2.693, 19.832], [3.017, 3.244, 14.41], [8.095, 5.196, 13.121], [2.396, 7.149, 18.175], [5.912, 7.695, 17.908], [6.382, 5.567, 14.818], [5.396, 4.195, 16.291], [7.889, 2.323, 14.669], [4.004, 0.954, 16.388], [6.098, 5.199, 17.881], [4.009, 0.697, 13.872], [4.893, 6.441, 13.911]]}, "run_times": ["melt and quench of 2 cells with the learned potential PET-MAD, 64 runs (166 atoms): 2,055 to 4,814 s each on 4 vCPUs (AMD EPYC, Intel Xeon).", "r²SCAN relaxation, 128 runs (166 atoms): 116 to 928 s each on 16 vCPUs (AMD EPYC, Intel Xeon).", "HSE06 single point, 4 runs (166 atoms): 445 to 542 s each on 16 vCPUs (AMD EPYC)."]}